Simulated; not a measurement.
{"formula": "Tl4PoBr2", "space_group": "I-42d", "property": "relaxed structure and formation energy", "method": {"name": "r²SCAN+rVV10", "program": "our DFT code", "known_error": "On compounds with a large volume per atom in our tests, it missed measured formation enthalpies by 0.06 eV per atom and volumes by 1.7% on average."}, "notes": ["A learned potential took the relaxation's first steps, and DFT finished it. No distortion of lower symmetry was looked for, except any that an order of spins or orbitals brings, so the crystal may be unstable against one.", "The values with spin–orbit coupling rest on a further run, with no atom moved. All the others leave it out. In our tests on six compounds, our DFT code and VASP differed by 0.01 eV per atom on average in the coupling's effect on the formation energy.", "The hull is built from a list of measured and predicted phases of these elements, in the same method. Most of those were relaxed by a learned potential and then loosely by DFT, which in a few left the potential's cell as it was.", "Without spin–orbit coupling, which lowers free atoms of Tl, Pb, Bi and Po, the cohesive energy is too high.", "The density takes Po's mass number as 209.", "Our list of phases has no other structure of this formula, so none was compared.", "Nearly all the compounds of Po from which the hull is built are copies of like elements' compounds, so a missing competing phase is likelier than usual.", "Polonium has no stable isotope, so this crystal is radioactive.", "Its two gaps alone don't show whether spin–orbit coupling has inverted the bands.", "Without spin–orbit coupling, the gap in r²SCAN+rVV10 of a compound of Pb, Bi or Po can be far wider than the real one, as it is in PbTe and Bi₂Te₃.", "With spin–orbit coupling a gap in r²SCAN+rVV10 is usually too narrow, unless the bands are inverted, so it needn't be nearer the real one than the gap without."], "structure": {"cell": {"a": 9.762, "c": 10.074}, "sites": [["Tl", "16e", 0.0751, 0.1703, 0.3014], ["Po", "4a", 0, 0, 0], ["Br", "8d", 0.3557, 0.25, 0.125]], "relaxed_in": "r²SCAN+rVV10", "before_relaxation": {"source": "a guess, made by putting other elements into another crystal's structure, with its cell estimated from like compounds, by learned potentials and a fit to DFT's volumes", "space_group": "I-42d", "cell": {"a": 9.927, "c": 10.208}, "sites": [["Tl", "16e", 0.072, 0.174, 0.3026], ["Po", "4a", 0, 0, 0], ["Br", "8d", 0.356, 0.25, 0.125]]}}, "values": {"formation_energy_eV_per_atom": -0.631, "energy_above_hull_meV_per_atom": 26, "cohesive_energy_eV_per_atom": 2.75, "band_gap_eV": 1.13, "gap_is_direct": false, "least_direct_gap_eV": 1.27, "density_g_per_cm3": 8.21, "volume_Å3_per_atom": 34.29, "magnetic_order": "none", "formation_energy_with_spin_orbit_eV_per_atom": -0.548, "band_gap_with_spin_orbit_eV": 0.61, "least_direct_gap_with_spin_orbit_eV": 0.82, "dimensions_of_bonding": 3, "is_polar": false, "nearest_neighbours_Å": {"Tl–Br": 3.27, "Tl–Po": 3.34}, "neighbours": {"Tl": "4 Br at 3.27 to 3.59 Å, 2 Po at 3.34 and 3.54 Å and 2 Tl at 3.63 and 3.72 Å", "Po": "8 Tl (4 at 3.34 and 4 at 3.54 Å)", "Br": "8 Tl at 3.27 to 3.59 Å"}, "lowest_mixture_of_other_formulas": [{"formula": "Tl5Po2Br", "space_group": "I4/mcm", "share_of_atoms": 0.571, "formation_energy_eV_per_atom": -0.435, "structure_is_by_analogy": true}, {"formula": "TlBr", "space_group": "Pm-3m", "share_of_atoms": 0.429, "formation_energy_eV_per_atom": -0.954, "structure_is_from": "the Materials Project"}], "energy_above_that_mixture_meV_per_atom": 26}, "notes_on_the_results": {"notes": ["Through its 4 Br, Tl shares a face with 1 Tl, edges with 5 Tl, and corners with 15 Tl (Tl–Br–Tl 71 to 171°). That count leaves out Po.", "The formation energy is relative to hcp Tl, simple cubic Po and solid Br₂.", "The relaxed crystal is itself among the listed phases, one built by analogy with a form of Tl₄TeBr₂.", "No moments survive from a start with parallel spins.", "The band gap is indirect, from a point near k = (0.07, 0.07, 0) to a point near k = (0.4, 0, 0). At their nearest, the two edges' k-points lie 0.22 Å⁻¹ apart. The least direct gap lies at a point near k = (0.35, 0, 0). Here k is in the reciprocal axes of the conventional cell."]}, "run_times": {"relaxation_and_ground_state": ["The learned potential PET-MAD, first guess at the structure, which DFT may not use (14 atoms): 8 s on 4 vCPUs (AMD EPYC).", "Our DFT code, r²SCAN+rVV10 single point, 2 runs (14 atoms): 28 s (16 k-points) and 92 s (3×3×3 k-mesh, spin-polarised) on 4 vCPUs (Intel Xeon).", "Our DFT code, r²SCAN+rVV10 relaxation, 2 runs (14 atoms): 48 s (5×5×5 k-mesh, 2 steps) and 2.0 min (3×3×3 k-mesh, 11 steps) on 16 vCPUs (Intel Xeon).", "Our DFT code, r²SCAN+rVV10 single point with band energies, 2 runs (14 atoms, 3×3×3 k-mesh): 26 s (bands at 37 k-points) and 37 s (bands at 30 k-points) on 16 vCPUs (Intel Xeon).", "Our DFT code, r²SCAN+rVV10 single point with band energies, 2 runs (14 atoms, 3×3×3 k-mesh): 42 s (bands at 5 k-points) and 80 s (bands at 17 k-points) on 4 vCPUs (Intel Xeon).", "Our DFT code, r²SCAN+rVV10+SOC single point with band energies, 2 runs (14 atoms, 16 k-points): 2.1 min (bands at 12 k-points) and 10 min (with a search for the band edges over many further k-points) on 16 vCPUs (Intel Xeon).", "Together these used 4.6 vCPU-hours."]}}